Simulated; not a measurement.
{"material": "amorphous SiO₂/largely crystalline HfO₂ with an oxide layer of 50% Ge and 50% Ti", "family": "dipole layers between amorphous silica and largely crystalline hafnia", "design": {"dopant": "Ge", "codopant": "Ti", "share": 50}, "added_cations_1e14_per_cm2": {"Ge": 3.63, "Ti": 3.63}, "method": "Learned potentials made this structure. NEP89 quenched the two films, and PET-MAD relaxed them, and then, with every mass set to 25 u, melted the middle of the stack at 5000 K, held it at 3200 K for 4.5 ps, cooled it to 1400 K in 9 ps and then to 100 K, and relaxed it. r²SCAN at 500 eV (PAW, Γ point, dipole correction) then relaxed it for up to 12 steps, towards 0.12 eV/Å. Atoms tagged 0 stayed where the potentials put them, and those tagged 2 moved as one body. The undoped stacks' and crystalline oxides' values were calculated beforehand in the DFT code, with the same PAW files. A threshold shift is the vacuum step of a blank, which is the same stack with a layer of HfO₂, less this stack's.", "check_against_measurements": "This method missed its check: for six elements, differences between mean shifts were 0.32 V off, where 0.25 was allowed and predicting no change gives 0.44. That supports a large change's direction, and not its size. The other quantities are unchecked. No measured shift was compared for Ge. Measured with Ti alone, in other stacks: about +0.25 V for 1 nm of its oxide (Maeng et al., Applied Physics Letters 96, 082905, 2010).", "limits": "There is no silicon channel, gate metal or fixed charge, and the layer was put at the interface by hand. The potentials have no explicit long-range electrostatics. PET-MAD's energies favour large dipoles more than r²SCAN's do, so it probably exaggerates differences between layers. The slab's free faces can set its gap. The melt's height is fixed by an assumed volume for each oxide, which the added thickness mostly repeats.", "note": "This is one small glass. Its step scatters from glass to glass by 0.6 to 1.2 V, depending on the layer, so only the mean of many is a prediction. A state's shares are as the DFT code divides it among the atoms, and another division would give other shares.", "zero_of_the_shifts": "The blank only adds HfO₂ to HfO₂, which should shift nothing, yet its vacuum step lies 0.26 ± 0.05 V from that of the stack with no layer, for an unknown cause. So the zero of these shifts is unsure by about that much, and those from the blank were mostly more negative than the measured ones. This layer's mean shift is negative from the blank and positive from the stack with no layer, so the calculation doesn't show which way it moves a threshold.", "threshold_shift_of_all_cells_V": {"mean": -0.12, "standard_error": 0.07, "cells": 124, "mean_from_the_stack_with_no_layer": 0.134}, "r2SCAN": {"vacuum_step_hafnia_less_silica_eV": -1.81, "slab_gap_eV": 3.719, "highest_filled_state_shares": {"O": 0.94, "Si": 0.02, "Hf": 0.04, "Ge": 0.0, "Ti": 0.01}, "lowest_empty_state_shares": {"O": 0.24, "Si": 0.0, "Hf": 0.05, "Ge": 0.03, "Ti": 0.68}, "threshold_shift_V": 0.515, "largest_force_left_eV_per_angstrom": 0.103, "dopants": {"Ge": {"effective_coordination_number": 4.41, "oxygen_bond_angstrom": 1.801, "share_of_its_oxygens_on_Si": 0.24, "share_of_its_oxygens_on_Hf": 0.65}, "Ti": {"effective_coordination_number": 4.44, "oxygen_bond_angstrom": 1.87, "share_of_its_oxygens_on_Si": 0.53, "share_of_its_oxygens_on_Hf": 0.37}}, "Si_O_Si_bridges": 38, "oxygens_on_one_Si": 20, "O_O_bonds": 0}, "structure_from_the_learned_potentials": {"cell_angstrom": [10.5, 10.5, 29.0], "elements": "O O Si O O O O Si O O O Si O O O Si O Si Si O O O O O O O Si O Si Si O O O Si O O Si O Si O Si O O O O Si O O Si O Si O O O O Si O O Si O O Si Si O O Si Si O Si Si O O O O Hf O O O O O O O O O Hf Hf O Hf Hf O O Hf O Hf O O O Hf O Hf Hf O O O O O O Hf Hf O O O Hf Hf O O Hf O Hf O O Hf O O O Hf O O O O Hf Hf O Hf O O O Hf O O O O Hf Hf O O Ge O O O Ti Ge O O O Ti O O O O Ti Ge O Ge O Ti O O", "tags": "100010011000011001001011001001101010111110011001111100111000010011110011221211122212221211122112112121212221221112121211222212211112221121112121111111111111111111111111", "positions_angstrom": [[6.364, 9.066, 9.875], [10.329, 9.98, 5.434], [3.38, 1.358, 6.137], [6.757, 5.049, 8.331], [0.742, 9.405, 9.956], [6.169, 8.656, 5.633], [4.841, 9.188, 7.816], [3.342, 10.047, 11.891], [6.256, 4.895, 16.89], [3.032, 5.545, 5.208], [8.821, 7.913, 5.51], [7.364, 7.682, 6.177], [7.902, 3.769, 6.362], [8.061, 7.126, 10.233], [2.985, 2.203, 10.293], [0.332, 0.782, 6.252], [10.494, 8.426, 7.542], [4.12, 2.11, 9.149], [10.331, 9.633, 8.631], [9.469, 2.91, 8.358], [0.089, 3.664, 10.949], [4.723, 3.605, 8.958], [4.584, 5.906, 9.937], [5.239, 0.932, 9.429], [10.488, 4.592, 6.654], [1.016, 7.548, 5.243], [9.685, 2.672, 9.993], [3.54, 8.05, 5.871], [9.413, 3.357, 6.797], [6.892, 8.86, 15.258], [7.058, 2.954, 13.051], [0.295, 0.471, 7.855], [10.344, 1.247, 10.309], [10.304, 8.426, 5.912], [4.209, 0.815, 12.477], [1.853, 0.997, 5.816], [0.477, 0.017, 11.115], [8.384, 2.214, 17.915], [0.812, 5.099, 10.714], [8.38, 5.073, 12.067], [2.137, 2.703, 15.34], [9.912, 2.078, 5.93], [6.963, 6.157, 5.873], [6.336, 4.355, 10.853], [0.968, 4.96, 9.137], [3.625, 4.202, 5.975], [1.872, 6.428, 7.374], [1.904, 0.379, 11.793], [7.686, 8.381, 9.272], [3.856, 9.499, 10.442], [5.662, 4.772, 9.474], [10.01, 10.036, 12.301], [3.558, 1.579, 7.744], [3.666, 2.724, 5.285], [8.246, 2.704, 10.716], [5.037, 9.811, 9.34], [10.384, 6.354, 11.106], [4.324, 0.111, 5.67], [2.386, 6.914, 5.89], [5.187, 4.408, 6.342], [7.48, 7.823, 7.776], [8.834, 6.521, 11.525], [4.714, 9.126, 6.214], [2.556, 3.998, 7.198], [8.677, 7.552, 12.749], [0.346, 7.661, 16.028], [7.528, 3.74, 11.725], [3.01, 3.837, 16.248], [6.7, 4.818, 6.719], [1.29, 4.928, 7.61], [0.424, 8.153, 14.472], [8.8, 9.562, 9.172], [6.425, 5.742, 23.727], [1.175, 8.496, 21.967], [10.274, 3.15, 17.792], [1.166, 5.768, 21.775], [4.692, 6.413, 12.584], [9.899, 8.761, 16.758], [9.938, 4.791, 20.224], [4.679, 8.497, 21.955], [4.677, 0.522, 21.77], [6.425, 0.491, 23.722], [6.618, 4.488, 19.877], [2.922, 5.743, 23.721], [9.927, 9.615, 22.264], [8.173, 1.778, 23.36], [1.478, 2.055, 18.093], [8.174, 7.027, 23.357], [1.258, 0.743, 19.689], [2.957, 9.813, 20.133], [1.776, 7.688, 16.786], [4.675, 1.78, 23.353], [4.673, 3.246, 21.964], [2.912, 3.45, 18.527], [6.506, 1.804, 19.674], [9.924, 8.18, 23.792], [8.07, 4.488, 15.083], [4.668, 0.787, 19.694], [6.422, 8.183, 23.779], [4.474, 6.16, 19.654], [4.674, 7.032, 23.348], [8.132, 7.392, 18.191], [6.422, 2.932, 23.788], [4.765, 2.327, 17.95], [1.17, 3.243, 21.964], [9.922, 5.738, 23.727], [8.181, 8.492, 21.966], [6.741, 3.339, 18.187], [9.92, 4.362, 22.257], [9.921, 2.93, 23.784], [6.379, 7.005, 19.886], [4.123, 10.301, 17.947], [8.213, 5.932, 19.634], [2.921, 4.364, 22.257], [9.904, 9.954, 20.183], [2.928, 8.182, 23.778], [4.229, 7.632, 13.959], [9.928, 0.49, 23.736], [8.362, 0.93, 19.664], [3.036, 1.928, 19.973], [2.922, 2.932, 23.784], [2.928, 9.615, 22.253], [8.18, 0.516, 21.779], [4.676, 5.767, 21.771], [1.147, 4.667, 18.422], [1.173, 1.779, 23.356], [2.929, 0.491, 23.721], [8.558, 4.733, 17.931], [8.169, 9.892, 18.407], [3.085, 8.866, 12.938], [4.846, 0.94, 16.41], [6.425, 4.364, 22.258], [8.171, 3.239, 21.964], [1.172, 7.029, 23.356], [6.164, 9.758, 20.068], [4.141, 5.057, 18.014], [8.172, 5.767, 21.775], [2.727, 8.611, 18.317], [6.181, 9.661, 16.518], [9.954, 6.28, 16.081], [1.17, 0.52, 21.775], [3.102, 1.355, 15.65], [6.431, 9.615, 22.253], [6.47, 8.561, 18.493], [1.026, 9.725, 18.381], [10.206, 7.154, 19.494], [4.525, 5.005, 16.176], [6.379, 2.162, 15.826], [7.221, 7.324, 15.698], [5.722, 8.845, 14.142], [8.174, 5.833, 16.293], [0.943, 5.868, 19.812], [4.194, 3.718, 12.082], [5.117, 4.284, 14.633], [0.607, 2.873, 15.94], [9.714, 8.796, 18.538], [2.187, 5.377, 11.487], [3.071, 4.587, 20.203], [4.589, 7.741, 18.311], [2.454, 6.978, 19.588], [3.145, 2.288, 12.18], [6.67, 3.488, 14.674], [4.02, 6.565, 15.594], [3.931, 5.341, 11.486], [2.159, 2.777, 13.715], [9.505, 8.89, 13.591], [8.205, 9.584, 14.645], [10.092, 1.99, 19.661]]}, "structure_after_r2SCAN": {"cell_angstrom": [10.5, 10.5, 29.0], "elements": "O O Si O O O O Si O O O Si O O O Si O Si Si O O O O O O O Si O Si Si O O O Si O O Si O Si O Si O O O O Si O O Si O Si O O O O Si O O Si O O Si Si O O Si Si O Si Si O O O O Hf O O O O O O O O O Hf Hf O Hf Hf O O Hf O Hf O O O Hf O Hf Hf O O O O O O Hf Hf O O O Hf Hf O O Hf O Hf O O Hf O O O Hf O O O O Hf Hf O Hf O O O Hf O O O O Hf Hf O O Ge O O O Ti Ge O O O Ti O O O O Ti Ge O Ge O Ti O O", "tags": "100010011000011001001011001001101010111110011001111100111000010011110011221211122212221211122112112121212221221112121211222212211112221121112121111111111111111111111111", "positions_angstrom": [[6.364, 9.079, 9.871], [10.329, 9.98, 5.434], [3.38, 1.358, 6.137], [6.757, 5.049, 8.331], [0.738, 9.43, 9.961], [6.169, 8.656, 5.633], [4.841, 9.188, 7.816], [3.363, 10.088, 11.887], [6.427, 4.993, 16.881], [3.032, 5.545, 5.208], [8.821, 7.913, 5.51], [7.364, 7.682, 6.177], [7.902, 3.769, 6.362], [8.079, 7.177, 10.244], [2.998, 2.207, 10.292], [0.332, 0.782, 6.252], [10.494, 8.426, 7.542], [4.126, 2.11, 9.144], [10.331, 9.633, 8.631], [9.469, 2.91, 8.358], [0.06, 3.69, 10.957], [4.723, 3.605, 8.958], [4.527, 5.915, 9.888], [5.252, 0.94, 9.416], [10.488, 4.592, 6.654], [1.016, 7.548, 5.243], [9.667, 2.701, 9.987], [3.54, 8.05, 5.871], [9.413, 3.357, 6.797], [6.997, 8.909, 15.239], [7.107, 3.022, 13.027], [0.295, 0.471, 7.855], [10.328, 1.281, 10.317], [10.304, 8.426, 5.912], [4.231, 0.858, 12.464], [1.853, 0.997, 5.816], [0.491, 0.06, 11.106], [8.536, 2.334, 17.928], [0.817, 5.1, 10.71], [8.396, 5.132, 12.051], [2.266, 2.81, 15.368], [9.912, 2.078, 5.93], [6.963, 6.157, 5.873], [6.328, 4.471, 10.855], [1.019, 4.924, 9.144], [3.625, 4.202, 5.975], [1.872, 6.428, 7.374], [1.922, 0.404, 11.783], [7.687, 8.404, 9.262], [3.858, 9.526, 10.438], [5.639, 4.798, 9.457], [10.034, 10.094, 12.302], [3.558, 1.579, 7.744], [3.666, 2.724, 5.285], [8.21, 2.78, 10.665], [5.04, 9.821, 9.332], [10.411, 6.382, 11.055], [4.324, 0.111, 5.67], [2.386, 6.914, 5.89], [5.187, 4.408, 6.342], [7.48, 7.823, 7.776], [8.875, 6.572, 11.515], [4.714, 9.126, 6.214], [2.556, 3.998, 7.198], [8.768, 7.585, 12.762], [0.497, 7.759, 16.022], [7.528, 3.819, 11.691], [3.162, 3.944, 16.257], [6.7, 4.818, 6.719], [1.29, 4.928, 7.61], [0.547, 8.224, 14.46], [8.796, 9.585, 9.155], [6.603, 5.873, 23.726], [1.353, 8.627, 21.966], [10.43, 3.279, 17.832], [1.344, 5.899, 21.775], [4.667, 6.447, 12.554], [10.075, 8.882, 16.754], [10.112, 4.904, 20.217], [4.857, 8.629, 21.954], [4.855, 0.654, 21.769], [6.603, 0.623, 23.722], [6.771, 4.63, 19.882], [3.1, 5.874, 23.72], [10.106, 9.747, 22.264], [8.351, 1.91, 23.359], [1.639, 2.169, 18.112], [8.352, 7.158, 23.356], [1.431, 0.857, 19.689], [3.136, 9.933, 20.132], [1.935, 7.805, 16.772], [4.853, 1.911, 23.353], [4.852, 3.377, 21.964], [3.08, 3.56, 18.53], [6.666, 1.938, 19.694], [10.103, 8.311, 23.791], [8.22, 4.549, 15.07], [4.832, 0.902, 19.691], [6.601, 8.314, 23.778], [4.669, 6.264, 19.654], [4.852, 7.164, 23.348], [8.31, 7.523, 18.199], [6.6, 3.064, 23.788], [4.939, 2.418, 17.946], [1.349, 3.374, 21.963], [10.1, 5.87, 23.726], [8.359, 8.624, 21.966], [6.892, 3.455, 18.206], [10.098, 4.493, 22.256], [10.099, 3.062, 23.784], [6.564, 7.138, 19.894], [4.278, 10.407, 17.944], [8.39, 6.06, 19.632], [3.099, 4.495, 22.256], [10.067, 10.077, 20.178], [3.106, 8.313, 23.777], [4.314, 7.685, 13.94], [10.106, 0.621, 23.735], [8.519, 1.046, 19.662], [3.212, 2.049, 19.981], [3.1, 3.063, 23.783], [3.106, 9.746, 22.252], [8.358, 0.648, 21.778], [4.854, 5.898, 21.771], [1.326, 4.788, 18.431], [1.351, 1.91, 23.355], [3.107, 0.622, 23.72], [8.715, 4.848, 17.946], [8.337, 10.018, 18.392], [3.144, 8.931, 12.97], [4.983, 1.044, 16.4], [6.603, 4.495, 22.258], [8.349, 3.37, 21.964], [1.35, 7.16, 23.355], [6.347, 9.89, 20.063], [4.333, 5.147, 18.022], [8.35, 5.898, 21.774], [2.902, 8.713, 18.309], [6.304, 9.728, 16.496], [10.096, 6.385, 16.106], [1.348, 0.652, 21.774], [3.232, 1.464, 15.682], [6.609, 9.746, 22.253], [6.641, 8.675, 18.493], [1.199, 9.82, 18.403], [10.376, 7.268, 19.493], [4.685, 5.107, 16.179], [6.511, 2.241, 15.791], [7.362, 7.394, 15.711], [5.844, 8.852, 14.105], [8.314, 5.897, 16.284], [1.123, 5.991, 19.812], [4.239, 3.742, 12.059], [5.265, 4.399, 14.631], [0.752, 3.008, 15.989], [9.881, 8.914, 18.53], [2.181, 5.342, 11.519], [3.253, 4.708, 20.203], [4.762, 7.847, 18.334], [2.622, 7.09, 19.583], [3.174, 2.33, 12.178], [6.8, 3.573, 14.656], [4.171, 6.671, 15.613], [3.926, 5.358, 11.462], [2.246, 2.846, 13.745], [9.596, 8.934, 13.594], [8.307, 9.649, 14.644], [10.255, 2.104, 19.671]]}, "run_times": ["melt and quench of 2 cells with the learned potential PET-MAD, 64 runs (168 atoms): 2,103 to 5,665 s each on 4 vCPUs (AMD EPYC, Intel Xeon).", "r²SCAN relaxation, 126 runs (168 atoms): 106 to 608 s each on 16 vCPUs (AMD EPYC, Intel Xeon).", "HSE06 single point, 4 runs (168 atoms): 455 to 755 s each on 16 vCPUs (AMD EPYC)."]}